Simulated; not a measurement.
{"formula": "Rb2Pt3Te4", "space_group": "Fmmm", "property": "spin–orbit splittings at the band edges", "method": {"name": "r²SCAN with spin–orbit coupling", "program": "dft", "known_error": "In our tests on 11 semiconductors with no atom heavier than tellurium, r²SCAN's split-off energies were typically 5% under the measured ones (in Carrier and Wei, arXiv:cond-mat/0403409), while its gaps are usually too narrow, and its spin splittings have had only one test against measurement (Sakano et al., arXiv:1205.3005)."}, "notes": ["The bands, and so the gap, were made self-consistent with spin–orbit coupling, with no atom moved.", "The crystal has an inversion, which with time reversal keeps every level twofold, so no band's spins are split.", "Coordinates of k are in the reciprocal axes of the conventional cell.", "The remaining notes are on the crystal's structure and ground state.", "Without spin–orbit coupling, a narrow gap in r²SCAN+rVV10 of a compound of Sb, Te, Hg or Tl can be too wide as well as too narrow."], "structure": {"cell": {"a": 6.736, "b": 12.269, "c": 13.482}, "sites": [["Rb", "8i", 0, 0, 0.3667], ["Pt", "4a", 0, 0, 0], ["Pt", "8e", 0.25, 0.25, 0], ["Te", "16m", 0, 0.1626, 0.1267]], "relaxed_in": "r²SCAN+rVV10", "starting_structure": "a calculated one from the Alexandria database"}, "values": {"r²SCAN_gap_without_the_coupling_eV": 0.88, "r²SCAN_gap_with_the_coupling_eV": 0.86, "valence_top_at": "zone-boundary point k = (0, 1, 1)", "conduction_bottom_at": "near k = (0.45, 0, 1)", "valence_spin_splitting_meV": 0, "valence_spin_splitting_coefficient_α_eV_Å": 0, "conduction_spin_splitting_meV": 0, "conduction_spin_splitting_coefficient_α_eV_Å": 0}, "ground_state": {"method": "r²SCAN+rVV10", "program": "dft", "energy_above_hull_meV_per_atom": 32, "magnetic_order": "none"}, "notes_on_the_results": {"notes": ["Without the coupling, neither edge is a threefold level that lies clear of the other bands, so no split-off energy is given."]}, "run_times": {"this_property": ["r²SCAN single point, 2 runs (9 atoms): 7 s (32 k-points) and 17 s (160 k-points) on 4 vCPUs (Intel Xeon).", "r²SCAN single point with band energies (9 atoms, 96 k-points, bands at 96 k-points): 15 s on 16 vCPUs (Intel Xeon).", "r²SCAN single point with band energies, 2 runs (9 atoms, 96 k-points): 18 s (bands at 18 k-points) and 21 s (bands at 8 k-points) on 4 vCPUs (Intel Xeon).", "r²SCAN+SOC single point with band energies (9 atoms, 4×4×4 k-mesh, with a search for the band edges over many further k-points): 8 s on 16 vCPUs (AMD EPYC).", "Together these used 10 vCPU-minutes."]}}